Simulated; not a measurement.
{"step": "CH3* → CH2* + H*", "face": "RuAl(110)", "about": "Part of a network of reactions for the thermal atomic layer deposition of RuAl on itself. The slab was cut from the crystal at rev-vdW-DF2's lattice (a = 2.993 Å), and is 6.3 Å thick, with its lowest 50% of atoms held and Al and Ru outermost. In rev-vdW-DF2 its surface energy is 42% above that of the lowest face that was tried, (100), at chemical potentials midway between those of the film's equilibria with its two neighbouring solids. In rev-vdW-DF2's tests of this slab with Cl, CO and an adatom, a finer k-mesh than the energies' moved an energy of adsorption by up to 0.007 eV (0.4%), a wider cell (where the site was the same) by 0.01 eV (0.6%), and more held layers by 0.05 eV (2.7%), where the percentages are of those energies' mean size. The clean slab has no moment in rev-vdW-DF2, but r²SCAN+rVV10 has a magnetic state that is 1 meV an atom lower, which isn't used.", "method": "Plane-wave PAW DFT in our DFT code. rev-vdW-DF2 made the structures and vibrations, from starts that learned potentials proposed, and r²SCAN+rVV10, optB88-vdW and RPBE are single points on those structures. optB88-vdW is close kin to rev-vdW-DF2, so their agreement shows little, and RPBE has no dispersion, so it binds large fragments too weakly. A star marks what is adsorbed. Each fragment is alone in its cell on a clean face, where a film that grows is crowded and rough. Energies are electronic, with no zero-point energy unless they say so. The slab is Al32Ru32, with its lowest 32 atoms held, in a cell of 1.01 nm² by 22.5 Å, with a dipole correction. Its k-mesh is 2×2 shifted for structures and 3×3 for energies, which are extrapolated from a Gaussian smearing of 0.2 eV. Each energy had a search for lower electronic states. rev-vdW-DF2's also tested for a magnet, and the other methods have spin only where it found one. Wavenumbers are with the slab held still, so by the reduced mass the stretch of a bond to one of its atoms is too low, by up to about half where that atom is much the lighter. Reactants and products are each at their lowest found, and apart, from runs that aren't among those timed here. Atoms count as bonded within 1.22 times the sum of their covalent radii plus 0.1 Å, and hollows of different stacking aren't told apart.", "search": "The learned potential PET-MAD began 18 scans and 40 guesses with the bonds half made, and refined the lowest, which it also tried at 24 other places. Another learned potential climbed from 32 copies of the lowest tops. DFT tried 1 of the lowest paths, and a lower one may exist. Moves between sites and conformers are taken to be faster than the step. One calculator jumped between all these structures, which is the likely cause of any warning on its trajectory's energy.", "known_errors": ["Against 15 barriers of small molecules on Ru, Rh, Ir and NiAl, derived from measurements (three are those of functionals that match molecular beams, one of them RPBE), the mean absolute error was 0.41 eV (46% of the mean size) in rev-vdW-DF2, 0.50 (55%) in r²SCAN+rVV10, 0.35 (39%) in optB88-vdW and 0.16 (18%) in RPBE. On average rev-vdW-DF2 put the 7 from the gas 0.56 eV (77%) too low, the 5 splittings on the surface 0.29 eV (31%) too low and the 3 recombinations 0.28 eV (22%) too high. In rev-vdW-DF2, 29 differences between them of over 0.2 eV (0.87 on average) were 58% off, and 86% had the right sign. So rev-vdW-DF2 missed our pass mark (0.2 eV and 25%, with differences under 50% off and 85% right in sign). RPBE met it. Trends between faces are barely tested. No measured case had a halogen, a precursor or a large ligand, or was on Mo or a silicide.", "A random 162 steps were searched again on PET-MAD alone, about three times as hard and from another seed. In rev-vdW-DF2 its top was over 0.1 eV lower (about 14% of a typical barrier) in 24, and that much higher in 11. Only 10 of the lower ones were converged saddles that lead to the products, and those were at most 0.5 eV lower.", "As a test of the program alone, VASP made r²SCAN+rVV10 single points on the same structures for 1099 steps of smaller fragments without spin. Its barriers differed from our DFT code's by a mean 0.004 eV (0.6% of their mean size), and by at most 0.03."], "outcome": "The top is a saddle that was converged on DFT's forces, with a negative curvature along its mode. DFT relaxations from its two sides gave the structures before and after it. Those could stop at 0.05 eV/Å, so either may be a shelf and no true minimum.", "top_above_the_reactants_eV": {"rev-vdW-DF2": 0.3, "r²SCAN+rVV10": 0.31, "optB88-vdW": 0.33, "RPBE": 0.32, "range": "0.03 eV, 10% of their mean size (0.03 eV without RPBE)"}, "reaction_energy_eV": {"rev-vdW-DF2": -0.27, "r²SCAN+rVV10": -0.37, "optB88-vdW": -0.24, "RPBE": -0.24, "range": "0.13 eV, 46% of their mean size (0.13 eV without RPBE)", "signs": "agree"}, "rates": {"about": "By transition-state theory, at kT/h over the highest in free energy of the top and the two sides, with no tunnelling, diffusion or count of equivalent paths. Where two fragments meet, a constant is per site, and is to be multiplied by both coverages. The adsorbate's atoms vibrate harmonically on a rigid slab, with imaginary modes and those under 50 cm⁻¹ raised to that, which understates the entropy of what is loosely bound.", "°C": [200, 300, 400], "forward": {"rev-vdW-DF2_zero_point_change_to_the_top_eV": -0.1, "rev-vdW-DF2_prefactor_over_the_top_at_300_°C_per_s": "8.8e+12", "log10_rate_constant_per_s": {"rev-vdW-DF2": [10.8, 11.2, 11.5], "r²SCAN+rVV10": [10.6, 11.1, 11.4], "optB88-vdW": [10.4, 10.9, 11.2], "RPBE": [10.6, 11.1, 11.4], "range": [0.4, 0.3, 0.3], "range_without_RPBE": [0.4, 0.3, 0.3]}}, "backward": {"rev-vdW-DF2_zero_point_change_to_the_top_eV": 0.01, "rev-vdW-DF2_prefactor_over_the_top_at_300_°C_per_s": "1.1e+13", "log10_rate_constant_per_s": {"rev-vdW-DF2": [6.8, 8.0, 8.7], "r²SCAN+rVV10": [5.6, 7.0, 7.9], "optB88-vdW": [6.8, 8.0, 8.7], "RPBE": [7.1, 8.1, 8.9], "range": [1.5, 1.1, 1.0], "range_without_RPBE": [1.2, 1.0, 0.8]}}}, "in_rev-vdW-DF2": {"apart": {"CH3*": "C to 1 Al and 2 Ru", "CH2*": "C to 1 Al and 2 Ru", "H*": "H to 2 Ru"}, "along_the_path": {"before": {"eV_against_the_top_on_the_structures_mesh": -0.32, "parting_C1–H4_Å": 1.13, "bonded": "C to 1 Al and 2 Ru"}, "top": {"eV_against_the_top_on_the_structures_mesh": 0.0, "parting_C1–H4_Å": 1.59, "bonded": "C to 1 Al and 2 Ru; H to 1 Ru"}, "after": {"eV_against_the_top_on_the_structures_mesh": -0.57, "parting_C1–H4_Å": 2.99, "bonded": "C to 1 Al and 2 Ru; H to 1 Al and 2 Ru"}}, "at_the_top": {"bonds_to_the_slab_Å": {"C1–Ru(s)": [2.15, 2.16], "C1–Al(s)": [2.28], "H4–Ru(s)": [1.66]}, "own_bonds_Å": {"C1–H2": 1.1, "C1–H3": 1.11}, "bader_charge_e": -0.56, "bader_charges_e": {"C1": -0.56, "H2": 0.06, "H3": -0.0, "H4": -0.06}, "work_function_eV": {"clean": 4.91, "with_it": 4.72}, "d_band_centre_of_the_bonded_atoms_when_clean_eV": -0.83, "largest_move_of_a_slab_atom_Å": 0.13, "wavenumbers_cm-1": "817i 144 310 335 492 564 805 973 1377 1820 2833 2924", "structure_Å": "C1 0.00 0.00 1.56; H2 -0.79 0.16 2.32; H3 0.81 -0.52 2.12; H4 0.71 1.42 1.72; Al(s) 1.31 -0.96 -0.04; Ru(s) 0.36 1.52 0.09; Ru(s) -1.27 -0.92 0.08"}}, "run_times": ["a search for a fragment's poses with the learned potential PET-MAD (68 atoms): 69 s on 16 vCPUs (AMD EPYC).", "a search for a step's saddles with the learned potential PET-MAD (68 atoms): 381 s on 16 vCPUs (AMD EPYC).", "rev-vdW-DF2 search for a saddle and its ends in our DFT code, with the learned potential PET-MAD choosing the steps (68 atoms): 247 s on 16 vCPUs (AMD EPYC).", "rev-vdW-DF2 relaxation of a slab in our DFT code (64 atoms): 22 s on 16 vCPUs (AMD EPYC).", "rev-vdW-DF2 single point on a slab in our DFT code, with a search for lower electronic states, 3 runs (64 to 68 atoms): 40 to 566 s each on 16 vCPUs (AMD EPYC, Intel Xeon).", "r²SCAN+rVV10 single point on a slab in our DFT code, with a search for lower electronic states, 2 runs (64 to 68 atoms): 60 to 156 s each on 16 vCPUs (AMD EPYC, Intel Xeon).", "optB88-vdW single point on a slab in our DFT code, with a search for lower electronic states, 2 runs (64 to 68 atoms): 61 to 91 s each on 16 vCPUs (Intel Xeon).", "RPBE single point on a slab in our DFT code, with a search for lower electronic states, 2 runs (64 to 68 atoms): 22 to 40 s each on 16 vCPUs (Intel Xeon).", "searches for saddles and their ends with a learned potential, and not DFT (68 atoms): 18 s on one shared H100.", "rev-vdW-DF2 force constants of an adsorbate by finite differences in our DFT code (68 atoms): 184 s on 16 vCPUs (AMD EPYC)."]}